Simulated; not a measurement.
{"formula": "La2PtAl", "space_group": "Amm2", "property": "orbital make-up of the electronic states", "method": {"name": "r²SCAN, with Löwdin's projections of the states", "program": "our DFT code", "known_error": "In our tests on 61 crystals, our DFT code and VASP agreed within 0.05 eV on a centre and 1 point on a share nine times in ten, but another choice of orbitals often changes a share by 10 to 60% of itself, and typically moves a centre by 0.1 eV, or by 0.3 for an early metal's d and 0.7 for a metal's p."}, "notes": ["Our DFT code projects the states on free atoms' orbitals, made orthogonal by Löwdin's method, and our own script averages over energy, so counts and shares are approximate.", "A shell's centre is the mean energy of the middle 80% of its filled states, over all its element's atoms, and its marks are the means around their 10% and 90% points. Its count includes its share of the bonds, so a formally empty shell has one too.", "Energies are from the Fermi level, and states are counted down to −12 eV, or −17 for La 5d and Al 3p. A shell may have gaps between its marks, so its centre is a mean and needn't be a level. Weight in a distant band can pull a mark far out, and the centre too.", "Densities of states are of both spins, and are converged to about 5%, except beside narrow peaks and in dips. Those at the Fermi level are averaged over about 0.1 eV, so beside a steep edge they take in its tail.", "The rest of the states lies in shells that aren't named, such as most elements' outer s, or in no orbital, as between the atoms. Most metals' empty p shells aren't projected on, so their neighbours' counts and shares take in part of that weight.", "The d shell of La is wide enough to take in part of the neighbours' states, so its weight in the filled states and at the Fermi level can be too high.", "The f shell of La is empty in the free atom, so its count is mixed in from other states, and its weight in the filled states and at the Fermi level depends much on the projection.", "These states are calculated without spin–orbit coupling, which would split Pt 5d."], "caution": "The crystal's structure or ground state is in some doubt; see the notes after the results.", "values": {"filled_shells": {"La 5d": {"electrons_per_atom": 2.1, "centre_eV": -1.76, "lower_mark_eV": -4.6, "upper_mark_eV": -0.2}, "La 4f": {"electrons_per_atom": 0.1, "centre_eV": -1.56, "lower_mark_eV": -3.9, "upper_mark_eV": -0.1}, "Pt 5d": {"electrons_per_atom": 8.9, "centre_eV": -3.48, "lower_mark_eV": -4.2, "upper_mark_eV": -2.6}, "Al 3p": {"electrons_per_atom": 2.1, "centre_eV": -1.9, "lower_mark_eV": -4.4, "upper_mark_eV": -0.3}}, "states_at_the_fermi_level_per_eV_per_atom": 1.01, "mean_states_per_eV_per_atom_in_ranges_from_the_fermi_level": {"−1.5 to 0 eV": 0.79, "−0.3 to 0 eV": 0.96, "0 to 0.3 eV": 0.92, "0 to 1.5 eV": 1.05}, "shares_at_the_fermi_level_percent": {"La 5d": 57, "Al 3p": 21, "La 4f": 6, "Pt 5d": 6, "the rest": 10}, "states_at_the_fermi_level_per_eV_per_atom_of_its_element": {"La 5d": 1.15, "La 4f": 0.12, "Pt 5d": 0.23, "Al 3p": 0.86}}, "structure": {"cell": {"a": 4.398, "b": 4.704, "c": 10.51}, "sites": [["La", "2a", 0, 0, 0], ["La", "2b", 0.5, 0, 0.2966], ["Pt", "2a", 0, 0, 0.7188], ["Al", "2b", 0.5, 0, 0.5975]], "relaxed_in": "r²SCAN", "starting_structure": "a calculated one from the Alexandria database"}, "ground_state": {"method": "r²SCAN", "program": "our DFT code", "energy_above_hull_meV_per_atom": 73, "magnetic_order": "ferromagnetic", "kind_of_order_is_decided_in_this_method": false}, "notes_on_the_results": {"notes": ["Within 1.5 eV of the Fermi level the density of states, per eV and atom and averaged over about 0.1 eV, is highest (1.30) at +1.20 eV. Within 1.5 eV of the Fermi level it is lowest (0.30) at the lower end of that range.", "The remaining notes are on the crystal's structure and ground state.", "The magnetic order is undecided, since the lowest states are too close to rank with confidence. DFT often gives a metal weak moments that the real one lacks, so this one's may not be real."]}, "run_times": {"this_property": ["Our DFT code, r²SCAN single point with density of states (4 atoms, 8×8×8 k-mesh, 15×15×15 k-mesh for the density of states, spin-polarised): 45 s on 16 vCPUs (AMD EPYC)."]}}